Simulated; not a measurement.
{"formula": "MgIn", "space_group": "P4/mmm", "property": "electron–phonon coupling and superconductivity", "method": {"name": "Harmonic phonons and their coupling to the electrons by linear response in r²SCAN, without spin–orbit coupling, and then the isotropic Eliashberg equations, with an assumed μ* of 0.13, the conventional value (arXiv:cond-mat/9604124), which we take at the phonons' root mean square energy", "program": "dft", "known_error": "In our tests on 39 superconductors it gave 0.3 to 5.5 times the measured transition temperature, and typically 1.3 times, on 20 its λ was typically 1.5 times the value inferred from experiment, and a few metals that hardly superconduct, or don't, got transitions of up to 12 K."}, "notes": ["The mesh of phonons stands for a supercell 13 Å wide. The electrons' smearing of 0.4 eV, with which the phonons were calculated, can hide a weak charge-density wave. For the sums over the Fermi surface, the phonons and their coupling were interpolated onto a much denser mesh.", "Our own script gets the gap at 0 K, which is Δ and not 2Δ, from the isotropic transition by Mitrović's fit, the coherence length from that gap, and the penetration depth from λ and the plasma energy, as means over directions for a crystal without defects."], "caution": "Some of these results are doubtful; see the notes after them.", "structure": {"cell": {"a": 3.218, "c": 4.38}, "sites": [["Mg", "1a", 0, 0, 0], ["In", "1d", 0.5, 0.5, 0.5]], "relaxed_in": "r²SCAN", "starting_structure": "a measured one from the Crystallography Open Database"}, "values": {"electron_phonon_coupling_lambda": 0.49, "lambda_by_the_element_that_moves": {"Mg": 0.15, "In": 0.33}, "three_lowest_branches_share_of_lambda_percent": 73, "most_strongly_coupled_share_of_the_zone_that_gives_half_of_lambda_percent": 42, "superconducting_temperature_K": 0.67, "superconducting_temperature_at_other_mu_star_K": {"0.10": 1.2, "0.16": 0.33}, "superconducting_temperature_anisotropic_K": 0.7, "superconducting_temperature_by_mcmillans_formula_K": 0.78, "superconducting_temperature_by_allen_and_dynes_formula_K": 0.8, "superconducting_gap_meV": 0.1, "london_penetration_depth_nm": 25, "coherence_length_nm": 2100, "sommerfeld_coefficient_with_phonon_enhancement_mJ_per_K2_per_mol_of_formula_units": 2.6, "states_of_both_spins_at_fermi_level_per_eV_per_atom": 0.36, "plasma_energy_eV": 9.6, "root_mean_square_fermi_speed_1e6_m_per_s": 1.49, "coupling_weighted_logarithmic_mean_phonon_energy_meV": 11, "coupling_weighted_root_mean_square_phonon_energy_meV": 14, "lambda_times_mean_square_phonon_energy_meV2": 98, "phonon_energy_below_which_half_of_lambda_lies_meV": 9.8, "highest_phonon_energy_meV": 28}, "ground_state": {"method": "r²SCAN", "program": "dft", "energy_above_hull_meV_per_atom": 0, "magnetic_order": "none"}, "notes_on_the_results": {"notes": ["The anisotropic transition temperature is from equations that let the gap vary over the Fermi surface, and follow the density of states away from the Fermi level. At a quarter of that temperature, the middle 90% of the states at the Fermi level have gaps of 0.088 to 0.124 meV, a spread of 34% of their mean. With a transition under 1 K, that spread is unsure, and isn't among the values.", "With an eighth of the points on the mesh for the Fermi surface, λ comes out 5% higher, and the transition 0.2 K higher. The full mesh's density of states is within 3% of the converged one. The phonons' own mesh wasn't refined."]}, "run_times": {"this_property": ["r²SCAN single point (2 atoms, 192 k-points): 4 s on 4 vCPUs (AMD EPYC).", "r²SCAN relaxation, 2 runs (2 atoms): 9 s (1,936 k-points, 4 steps) and 11 s (4,500 k-points, 2 steps) on 4 vCPUs (AMD EPYC).", "r²SCAN DFPT electron–phonon coupling with its ground state, Boltzmann resistivity and Eliashberg equations (2 atoms, 864 k-points, 32-point q-mesh, 16,384-point fine k- and q-mesh): 16 min on 16 vCPUs (Intel Xeon).", "Together these used 4.2 vCPU-hours."]}}